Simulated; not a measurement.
{"fragment": "Ni(CH3N(CH2)CH2CH2N(CH3)CH3)", "formula": "NiC6H15N2", "face": "NiAl(110)", "about": "Part of a network of reactions for the thermal atomic layer deposition of NiAl on itself. The slab was cut from the crystal at rev-vdW-DF2's lattice (a = 2.881 Å), and is 6.2 Å thick, with its lowest 50% of atoms held and Al and Ni outermost. In rev-vdW-DF2 it had the lowest surface energy of 8 endings of 5 low-index faces that aren't polar, each in its smallest cell, at chemical potentials midway between those of the film's equilibria with its two neighbouring solids. In rev-vdW-DF2's tests of this slab with Cl, CO and an adatom, a finer k-mesh than the energies' moved an energy of adsorption by up to 0.02 eV (1.2%), a wider cell (where the site was the same) by 0.01 eV (1.1%), and more held layers by 0.04 eV (2.9%), where the percentages are of those energies' mean size.", "method": "Plane-wave PAW DFT. rev-vdW-DF2 made the structures and vibrations, from starts that learned potentials proposed, and r²SCAN+rVV10, optB88-vdW and RPBE are single points on those structures. optB88-vdW is close kin to rev-vdW-DF2, so their agreement shows little, and RPBE has no dispersion, so it binds large fragments too weakly. A star marks what is adsorbed. Each fragment is alone in its cell on a clean face, where a film that grows is crowded and rough. Energies are electronic, with no zero-point energy unless they say so. The slab is Al32Ni32, with its lowest 32 atoms held, in a cell of 0.94 nm² by 25 Å, with a dipole correction. Its k-mesh is 2×2 shifted for structures and 3×3 for energies, which are extrapolated from a Gaussian smearing of 0.2 eV. Each energy had a search for lower electronic states. rev-vdW-DF2's also tested for a magnet, and the other methods have spin only where it found one. Free molecules and solids were relaxed in rev-vdW-DF2 too, in cells and meshes of their own, and each method has one cutoff for them and the slab. Atoms count as bonded within 1.22 times the sum of their covalent radii plus 0.1 Å, and hollows of different stacking aren't told apart. Wavenumbers are with the slab held still, so by the reduced mass the stretch of a bond to one of its atoms is too low, by up to about half where that atom is much the lighter.", "search": "The learned potential PET-MAD relaxed 112 starts, which were made by docking it at random sites. It then tried 96 changes to the lowest. Another learned potential relaxed 144 more starts. DFT relaxed 5 of the proposed structures.", "known_errors": ["Against 9 binding energies of H, O and small molecules on Ru, Rh and Ir, derived from measurements, the mean absolute error was 0.33 eV (29% of the mean size) in rev-vdW-DF2, 0.49 (43%) in r²SCAN+rVV10, 0.33 (29%) in optB88-vdW and 0.29 (25%) in RPBE. In rev-vdW-DF2, all of them were too strong. RPBE's error is mostly that of NH₃ and two alkanes, which it binds too weakly or not at all. In rev-vdW-DF2, 7 differences between them of over 0.2 eV (0.61 on average) were 25% off, and 100% had the right sign. So rev-vdW-DF2 missed our pass mark (0.2 eV and 25%, with differences under 50% off and 85% right in sign). Trends between faces are barely tested. No measured case had a halogen, a precursor or a large ligand, or was on Mo or a compound.", "In all 26 whole reactions that were checked against tabulated enthalpies (of metal halides, carbonyls and RuO₄), all four methods put the way from the gaseous precursor to the film too far uphill, by a mean 1.6 to 1.9 eV a molecule (47% to 57% of the mean size). Their spread doesn't show this error, and how it's shared among the steps is unknown.", "A random 75 early fragments were searched again, about three times as hard and from another seed. In rev-vdW-DF2 that found a state over 0.1 eV lower (3% of a mean formation energy) in 6 of them, by at most 0.8 eV. The larger ones among them had had about 50 to 65 starts on PET-MAD, where later ones have 112."], "formation_energy_eV": {"reaction": "Ni(solid) + 6 CH4(g) + 2 NH3(g) → Ni(CH3N(CH2)CH2CH2N(CH3)CH3)* + 7.5 H2(g)", "rev-vdW-DF2": 5.46, "r²SCAN+rVV10": 6.2, "optB88-vdW": 5.25, "RPBE": 8.21, "range": "2.96 eV, 47% of their mean size (0.95 eV without RPBE)", "signs": "agree"}, "in_rev-vdW-DF2": {"bonded": "Ni to 2 Al and 2 Ni; C to 1 Al", "bonds_to_the_slab_Å": {"Ni1–Ni(s)": [2.35, 2.48], "Ni1–Al(s)": [2.43, 2.69], "C2–Al(s)": [2.07]}, "own_bonds_Å": {"Ni1–N5": 2.09, "C2–N5": 1.5, "N5–C6": 1.48, "N5–C10": 1.49, "C10–C13": 1.52, "Ni1–N16": 2.1, "C13–N16": 1.49, "N16–C17": 1.48, "N16–C21": 1.48}, "bader_charge_e": -0.7, "bader_charges_e": {"Ni1": -0.12, "C2": -0.29, "N5": -0.92, "C6": 0.28, "C10": 0.31, "C13": 0.3, "N16": -0.93, "C17": 0.29, "C21": 0.3}, "work_function_eV": {"clean": 4.89, "with_it": 3.12}, "d_band_centre_of_the_bonded_atoms_when_clean_eV": -1.53, "largest_move_of_a_slab_atom_Å": 0.3, "poses_and_their_eV_above_it_on_the_structures_mesh": [["Ni to 2 Al and 2 Ni; C to 1 Al", 0.0], ["Ni to 2 Al and 2 Ni; C to 1 Ni", 0.06], ["Ni to 2 Al and 2 Ni; C to 1 Al", 0.08], ["Ni to 2 Al and 1 Ni", 0.15]], "structure_Å": "Ni1 0.00 0.00 1.65; C2 -0.23 2.99 2.32; H3 -1.33 2.99 2.42; H4 0.15 3.82 2.94; N5 0.27 1.69 2.86; C6 1.71 1.84 3.17; H7 2.18 0.88 3.40; H8 1.83 2.53 4.04; H9 2.21 2.27 2.30; C10 -0.48 1.31 4.09; H11 -1.55 1.42 3.86; H12 -0.24 2.02 4.91; C13 -0.16 -0.11 4.50; H14 0.92 -0.21 4.70; H15 -0.70 -0.38 5.42; N16 -0.50 -1.05 3.40; C17 -1.95 -1.36 3.43; H18 -2.23 -1.79 4.42; H19 -2.17 -2.08 2.64; H20 -2.54 -0.45 3.25; C21 0.25 -2.32 3.59; H22 0.03 -2.75 4.58; H23 -0.05 -3.03 2.81; H24 1.33 -2.13 3.49; Al(s) -1.57 0.86 0.00; Al(s) 1.68 -1.40 0.07; Ni(s) 0.99 0.97 -0.25; Ni(s) -0.79 -1.54 -0.13; Al(s) 0.10 3.27 0.29"}, "run_times": ["a search for a fragment's poses with the learned potential PET-MAD (88 atoms): 684 s on 16 vCPUs (Intel Xeon).", "relaxations with a learned potential, and not DFT (88 atoms): 28 s on one shared H100.", "rev-vdW-DF2 relaxation of a slab, 6 runs (64 to 88 atoms): 23 to 241 s each on 16 vCPUs (AMD EPYC, Intel Xeon).", "rev-vdW-DF2 single point on a slab, with a search for lower electronic states, 4 runs (64 to 88 atoms): 12 to 624 s each on 16 vCPUs (AMD EPYC, Intel Xeon).", "r²SCAN+rVV10 single point on a slab, with a search for lower electronic states, 2 runs (64 to 88 atoms): 68 to 145 s each on 16 vCPUs (AMD EPYC, Intel Xeon).", "optB88-vdW single point on a slab, with a search for lower electronic states, 2 runs (64 to 88 atoms): 25 to 51 s each on 16 vCPUs (AMD EPYC, Intel Xeon).", "RPBE single point on a slab, with a search for lower electronic states, 2 runs (64 to 88 atoms): 17 to 76 s each on 16 vCPUs (AMD EPYC, Intel Xeon).", "rev-vdW-DF2 force constants of an adsorbate by finite differences in the DFT code, 4 runs (88 atoms): 362 to 1,290 s each on 16 vCPUs (AMD EPYC, Intel Xeon)."]}